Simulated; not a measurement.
{"formula": "Ti2NiB2", "space_group": "P4/mbm", "property": "relaxed structure and formation energy", "method": {"name": "r²SCAN", "program": "dft", "known_error": "On alloys and other crystals with few anions or none in our tests, it missed measured formation enthalpies by 0.05 eV per atom and volumes by 1.5% on average. Its competing phases and elements may have used any of our builds. Put on one zero, their energies agreed within 0.13 meV per atom in nine of ten, but about one magnetic run in fifty ended in another state."}, "notes": ["A learned potential took the relaxation's first steps, and DFT finished it. No distortion of lower symmetry was looked for, except any that an order of spins or orbitals brings, so the crystal may be unstable against one.", "The hull is built from a list of measured and predicted phases of these elements, in the same method. Most of those were relaxed by a learned potential and then loosely by DFT, which in a few left the potential's cell as it was.", "In our tests the cohesive energies of 22 transition metals missed by 0.4 eV per atom on average, and a compound carries its elements' errors in proportion.", "The states at the Fermi level are averaged over about 0.1 eV."], "structure": {"cell": {"a": 5.503, "c": 3.416}, "sites": [["Ti", "4g", 0.1757, 0.6757, 0], ["Ni", "2b", 0, 0, 0.5], ["B", "4h", 0.3824, 0.8824, 0.5]], "relaxed_in": "r²SCAN", "before_relaxation": {"source": "a calculated one from the Alexandria database", "space_group": "P4/mbm", "cell": {"a": 5.551, "c": 3.401}, "sites": [["Ti", "4g", 0.1754, 0.6754, 0], ["Ni", "2b", 0, 0, 0.5], ["B", "4h", 0.3834, 0.8834, 0.5]]}}, "values": {"formation_energy_eV_per_atom": -0.771, "energy_above_hull_meV_per_atom": 58, "cohesive_energy_eV_per_atom": 6.05, "band_gap_eV": 0.0, "states_at_fermi_level_per_eV_per_atom": 0.55, "unenhanced_sommerfeld_coefficient_mJ_per_K2_per_mol_of_atoms": 1.31, "density_g_per_cm3": 5.65, "volume_Å3_per_atom": 10.34, "magnetic_order": "none", "dimensions_of_bonding": 3, "is_polar": false, "nearest_neighbours_Å": {"B–B": 1.83, "Ni–B": 2.2, "Ti–B": 2.35}, "neighbours": {"Ti": "6 B (2 at 2.35 and 4 at 2.37 Å), 4 Ni at 2.65 Å and 5 Ti (1 at 2.73 and 4 at 2.87 Å)", "Ni": "4 B at 2.20 Å and 8 Ti at 2.65 Å", "B": "1 B at 1.83 Å, 2 Ni at 2.20 Å and 6 Ti (2 at 2.35 and 4 at 2.37 Å)"}, "shortest_distances_of_other_pairs_Å": {"Ni–Ni": 3.42}, "lowest_mixture_of_other_formulas": [{"formula": "TiB2", "space_group": "P6/mmm", "share_of_atoms": 0.6, "formation_energy_eV_per_atom": -1.115, "structure_is_from": "the Materials Project"}, {"formula": "TiNi", "space_group": "Cmcm", "share_of_atoms": 0.4, "formation_energy_eV_per_atom": -0.4, "structure_is_from": "the Materials Project"}], "energy_above_that_mixture_meV_per_atom": 58}, "notes_on_the_results": {"notes": ["The formation energy is relative to ω-Ti (lower in r²SCAN than its usual form), ferromagnetic fcc Ni and α-rhombohedral B.", "Another structure of this formula, one from Alexandria in space group Cmmm, lies 33 meV per atom below the crystal. That structure has a formation energy of −0.804 eV per atom and 10.5 Å³ per atom, and is listed with 5 atoms in its primitive cell. On its own mesh of k-points, that structure's gap is zero in r²SCAN.", "No lower state came from starting with parallel or opposed spins."]}, "run_times": {"relaxation_and_ground_state": ["The learned potential PET-OMat, first guess at the structure, which DFT may not use (10 atoms): 8 s on 4 vCPUs (Intel Xeon).", "r²SCAN single point, 11 runs: from 4 s (10 atoms, 320 k-points, light settings) to 16 s (20 atoms, 150 k-points, spin-polarised, light settings) on 4 vCPUs (AMD EPYC), summing to 1.8 min.", "r²SCAN single point, 2 runs (20 atoms, spin-polarised, light settings): 8 s (160 k-points) and 13 s (192 k-points) on 16 vCPUs.", "r²SCAN relaxation (10 atoms, 350 k-points, 5 steps): 8 s on 4 vCPUs (AMD EPYC).", "r²SCAN single point with band energies (10 atoms, 400 k-points, bands at 213 k-points): 4 s on 16 vCPUs (AMD EPYC).", "Together these used 15 vCPU-minutes."]}}